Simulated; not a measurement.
{"formula": "CuCoP2O7", "space_group": "P1", "property": "electric field gradients and quadrupole couplings", "method": {"name": "r²SCAN+U (U = 2.3 eV on Co)", "program": "dft", "known_error": "In our tests on 74 crystals, none a known magnet or with a U, 83 quadrupole couplings lay typically 10% from the measured ones, but small ones can be far off, and in four salts with nearly degenerate d orbitals Fe's Mössbauer splittings were mostly 1.6 to 3 times too large."}, "notes": ["The gradients are for atoms at rest. Vzz is the tensor's principal value of largest size. A coupling is the size of eQVzz/h, for the isotope's tabulated quadrupole moment Q (Stone, IAEA, INDC(NDS)-0833, 2021). A site's number counts its element's sites in the structure's order.", "The gradients are those of the magnetic state, whose order, uneven filling of the orbitals or slight distortion can give a site a gradient or an asymmetry that the structure's symmetry forbids. Where it makes a site's atoms differ, the largest is given. An NQR line leaves out the hyperfine field of that order, which would split it.", "The remaining notes are on the crystal's structure and ground state.", "r²SCAN binds monovalent Cu in oxides too weakly against divalent Cu and the metal, by about 0.1 eV for each Cu atom in our test against measurement. So it makes Cu₂O unstable against CuO and Cu, though the real one is stable.", "r²SCAN+U can choose the wrong magnetic order, or give one to a crystal that really has none."], "caution": "Some of these results are doubtful; see the notes after them.", "values": {"sites": {"Cu": {"Vzz_1e21_V_per_m2": -18.1, "asymmetry": 0.49, "Vzz_axis": "at 80° to its shortest bond (to O)", "isotope": "63Cu", "quadrupole_coupling_size_MHz": 96.2, "highest_NQR_line_MHz": 50.0}, "Co": {"Vzz_1e21_V_per_m2": 8.76, "asymmetry": 0.83, "isotope": "59Co", "quadrupole_coupling_size_MHz": 88.9, "highest_NQR_line_MHz": 17.6}, "P1": {"Vzz_1e21_V_per_m2": 6.57, "asymmetry": 0.21}, "P2": {"Vzz_1e21_V_per_m2": 6.29, "asymmetry": 0.22}, "O1": {"Vzz_1e21_V_per_m2": 10.3, "asymmetry": 0.62, "isotope": "17O", "quadrupole_coupling_size_MHz": 6.38, "highest_NQR_line_MHz": 1.8}, "O2": {"Vzz_1e21_V_per_m2": 9.38, "asymmetry": 0.42, "isotope": "17O", "quadrupole_coupling_size_MHz": 5.81, "highest_NQR_line_MHz": 1.69}, "O3": {"Vzz_1e21_V_per_m2": 9.36, "asymmetry": 0.67, "isotope": "17O", "quadrupole_coupling_size_MHz": 5.8, "highest_NQR_line_MHz": 1.62}, "O4": {"Vzz_1e21_V_per_m2": 15.7, "asymmetry": 0.04, "isotope": "17O", "quadrupole_coupling_size_MHz": 9.7, "highest_NQR_line_MHz": 2.91}, "O5": {"Vzz_1e21_V_per_m2": 9.4, "asymmetry": 0.92, "isotope": "17O", "quadrupole_coupling_size_MHz": 5.82, "highest_NQR_line_MHz": 1.56}, "O6": {"Vzz_1e21_V_per_m2": 9.26, "asymmetry": 0.64, "isotope": "17O", "quadrupole_coupling_size_MHz": 5.73, "highest_NQR_line_MHz": 1.61}, "O7": {"Vzz_1e21_V_per_m2": 9.47, "asymmetry": 0.89, "isotope": "17O", "quadrupole_coupling_size_MHz": 5.86, "highest_NQR_line_MHz": 1.58}}}, "structure": {"cell": {"a": 4.553, "b": 5.234, "c": 5.409, "alpha": 101.3, "beta": 100.85, "gamma": 101.11}, "sites": [["Cu", "1a", 0, 0, 0], ["Co", "1a", 0.9899, 0.6452, 0.4061], ["P", "1a", 0.4231, 0.512, 0.8951], ["P", "1a", 0.6039, 0.0998, 0.4764], ["O", "1a", 0.2427, 0.3544, 0.0471], ["O", "1a", 0.2398, 0.671, 0.7518], ["O", "1a", 0.2906, 0.9322, 0.3091], ["O", "1a", 0.5322, 0.3079, 0.6959], ["O", "1a", 0.7277, 0.6954, 0.068], ["O", "1a", 0.7883, 0.2534, 0.325], ["O", "1a", 0.7876, 0.9318, 0.6182]], "relaxed_in": "r²SCAN+U (U = 2.3 eV on Co)", "starting_structure": "a calculated one from the Alexandria database"}, "ground_state": {"method": "r²SCAN+U", "program": "dft", "energy_above_hull_meV_per_atom": 25, "magnetic_order": "antiferromagnetic"}, "notes_on_the_results": {"notes": ["By Löwdin's projections, Cu's d orbitals hold 9.25 electrons, and dxy + dx²−y² − (dxz + dyz)/2 − dz² is −0.65, with z along the axis of Vzz. These counts move charge from anions to cations, so they compare only between sites with like neighbours, and to about 0.03 electron. A positive imbalance makes Vzz more positive, but uneven p orbitals, which aren't counted, often outweigh it.", "Where the asymmetry is near 1, Vzz's sign and axis say little.", "The remaining notes are on the crystal's structure and ground state.", "The crystal lies 25 meV per atom above another structure of this formula, one built by analogy with a form of ZnCoP₂O₇, in space group P2_1/c.", "The electrons with a U may settle in several states, and this is the lowest that a search found in this cell.", "The crystal has moments on Cu, which has no U, and in our tests on such compounds the gap in r²SCAN+U was typically a third of HSE06's."]}, "run_times": {"this_property": ["r²SCAN+U single point with electric field gradients (22 atoms, 168 k-points, spin-polarised): 64 s on 16 vCPUs (AMD EPYC).", "r²SCAN+U single point (22 atoms, 168 k-points, spin-polarised): 73 s on 16 vCPUs (AMD EPYC).", "Together these used 37 vCPU-minutes."]}}